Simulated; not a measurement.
{"formula": "Y4MgAu5", "space_group": "P4/mmm", "property": "optical response and colour of a metal", "method": {"name": "r²SCAN", "program": "dft", "known_error": "In our tests on 21 metals, its reflectance near 633 nm missed the measured one by 4 percentage points in the median, but by 19 to 28 in copper, TiN and AuAl₂, and in an earlier test by 38 in VN."}, "notes": ["The spectrum is that of independent particles, without local fields or spin–orbit coupling. The free electrons' damping isn't calculated, but taken as 0.1 eV. The transitions between bands are smeared by 0.1 eV, and their lifetimes, which would smooth peaks and dips, are left out.", "A reflectance is a flat surface's at normal incidence, and the colour is that of its mirror reflection in daylight. They and ε are means over polarisations. The film is free-standing and has that mean ε, and the sunlight is AM1.5G. The sphere is far smaller than the wavelength, and a value for a range is a mean over photon energy.", "r²SCAN puts the filled d bands of Au too high, so any transitions from them begin too low, in a true metal by some tenths of an eV.", "The lowest plasmon is taken as the first energy at which ε₁ rises through zero with an ε₂ under 2, or under 5 if that zero is sharp. The strongest peak of energy loss can lie far higher. Over 8 eV ε₁ often grazes zero, so the plasmon can be many eV wide, and another zero could have counted. Its energy hasn't been tested against measurement."], "values": {"unscreened_plasma_energy_of_free_electrons_eV": 4.92, "least_unscreened_plasma_energy_over_polarisations_eV": 4.04, "polarisation_of_plasmon_and_onset": "across c", "lowest_plasmon_eV": 11.35, "interband_onset_eV": null, "reflectance_percent": {"450 nm": 37, "550 nm": 53, "633 nm": 65, "650 nm": 66}, "permittivity_at_633_nm": {"ε1": -8.0, "ε2": 8.5}, "interband_ε2": {"0.5 eV": 108, "0.75 eV": 48, "1 eV": 24, "1.25 eV": 16, "1.5 eV": 12, "2 eV": 7.8, "3 eV": 6.7, "5 eV": 6.8}, "plasmonic_quality_−ε1/ε2_at_633_nm": 0.94, "colour_CIELAB": {"L*": 78, "a*": 5, "b*": 18, "C*": 19}, "sunlight_absorbed_by_an_opaque_piece_percent": 34, "daylight_through_a_10_nm_film_percent": 49, "width_of_hyperbolic_range_eV": 0.0, "absorption_of_a_small_sphere_in_water_um2_per_um3": {"400 to 700 nm": 32, "700 to 1350 nm": 5.1}, "mean_interband_ε2_from_800_to_2500_nm": 34}, "structure": {"cell": {"a": 3.537, "c": 17.61}, "sites": [["Y", "2g", 0, 0, 0.1885], ["Y", "2g", 0, 0, 0.3966], ["Mg", "1a", 0, 0, 0], ["Au", "1d", 0.5, 0.5, 0.5], ["Au", "2h", 0.5, 0.5, 0.0883], ["Au", "2h", 0.5, 0.5, 0.2941]], "relaxed_in": "r²SCAN", "starting_structure": "a calculated one from the Alexandria database"}, "ground_state": {"method": "r²SCAN", "program": "dft", "energy_above_hull_meV_per_atom": 54, "magnetic_order": "none"}, "notes_on_the_results": {"notes": ["The free electrons' plasma energy is 4.92 eV (5.3 across c and 4.0 along c). The plasmon is given for light polarised across c, where the crystal conducts best. That polarisation's ε₁ first rises through zero at 2.80 eV, but with an ε₂ of 7.1 that is too damped to count as a plasmon. The lowest zero that is sharp, or has little loss, is the plasmon at 11.35 eV.", "For light polarised across c, the ε₂ of the transitions between bands is already over 1 at 0.3 eV, the lowest energy that is looked at, so no onset is given. A clear window, in which it stays under 1 just above the plasmon, is looked for only where the plasmon lies under 5 eV.", "At 633 nm, depending on the polarisation, it reflects 63% across c and 69% along c, a contrast of 5 points by the unrounded values.", "Between 0.5 and 5 eV, a small sphere of it in water absorbs with its most prominent peak at 2.42 eV, where its cross-section for each volume is 40 μm² per μm³ and ε is −3.0 + 4.9i for the polarisation that absorbs most. By 5 eV that cross-section has risen further, to 57. The sphere's plasmon needs ε₁ near −3.5 and a small ε₂.", "From 4.15 eV to 4.55 eV, ε₁ is negative for one polarisation and positive for another, and that is the widest of several such stretches. But to count as hyperbolic it has to be larger in size than ε₂ in both, and no such range is 0.05 eV wide. Within that stretch it comes nearest at 4.36 eV, where ε is −0.45 + 6.8i across c and 2.6 + 6.4i along c."]}, "run_times": {"this_property": ["r²SCAN single point with independent-particle optics (10 atoms, 288 k-points, 161 bands, k·p interpolation between the k-points): 2.4 min on 4 vCPUs (Intel Xeon)."]}}